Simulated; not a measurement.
{"formula": "Li2BiSbTe4", "space_group": "P2/m", "property": "band gap", "method": {"name": "HSE06, without phonons or spin–orbit coupling, but for the values that name the coupling", "program": "dft", "known_error": "In our tests on 56 compounds of Tl, Pb or Bi, HSE06 without spin–orbit coupling missed the measured gap by 0.5 eV on average, and was usually too wide."}, "notes": ["HSE06's band edges were sought on its k-mesh, at points where the ground state's bands lie at or near their edges, and where its own levels pointed to a narrower gap. So a place that symmetry doesn't fix is usually taken from those bands, and is only rough.", "The change that spin–orbit coupling makes to the gap is from HSE06 made self-consistent with it.", "The gap with the coupling is the one to compare with measurement.", "In our tests on 16 gaps under 4 eV, HSE06 with the coupling was 0.2 eV narrower than measured on average, and it can be 1 eV narrower in an ionic crystal.", "Coordinates of k are in the reciprocal axes of the conventional cell.", "The remaining notes are on the crystal's structure and ground state.", "The ground state's two gaps alone don't show whether spin–orbit coupling has inverted the bands."], "caution": "Some of these results are doubtful; see the notes after them.", "values": {"band_gap_eV": 1.28, "gap_type": "indirect", "valence_top_at": "near k = (0.47, 0.08, 0.04)", "conduction_bottom_at": "zone-boundary point k = (0.5, 0, 0)", "least_direct_gap_eV": 1.32, "least_direct_gap_at": "zone-boundary point k = (0.5, 0, 0)", "band_gap_with_spin_orbit_eV": 0.59, "gap_type_with_spin_orbit": "direct, or nearly so", "least_direct_gap_with_spin_orbit_eV": 0.59}, "structure": {"cell": {"a": 7.477, "b": 4.336, "c": 7.506, "beta": 109.49}, "sites": [["Li", "1a", 0, 0, 0], ["Li", "1f", 0, 0.5, 0.5], ["Bi", "1e", 0.5, 0.5, 0], ["Sb", "1g", 0.5, 0, 0.5], ["Te", "2m", 0.2384, 0, 0.7412], ["Te", "2n", 0.2416, 0.5, 0.2525]], "relaxed_in": "r²SCAN+rVV10", "starting_structure": "a calculated one from the Alexandria database"}, "ground_state": {"method": "r²SCAN+rVV10", "program": "dft", "energy_above_hull_meV_per_atom": 16, "band_gap_eV": 1.1, "band_gap_with_spin_orbit_eV": 0.49, "magnetic_order": "none"}, "notes_on_the_results": {"notes": ["At their nearest, the two edges' k-points lie 0.11 Å⁻¹ apart.", "In so narrow a gap the coupling may have inverted the bands, which this calculation doesn't check."]}, "run_times": {"this_property": ["HSE06 single point with band energies, 3 runs (8 atoms): from 8 s (16 k-points, bands at 4 k-points) to 30 s (72 k-points, bands at 7 k-points) on 16 vCPUs, summing to 67 s.", "HSE06+SOC single point with band energies, 2 runs (8 atoms, 45 k-points): 57 s (bands at 1 k-point) and 97 s (bands at 2 k-points) on 16 vCPUs (AMD EPYC).", "Together these used 59 vCPU-minutes."]}}